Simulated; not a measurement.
{"fragment": "Rh(hfac)(CO)2", "formula": "RhC7HO4F6", "covered_by": "I*, 4 in the cell, or 2.5 a nm²", "abbreviations": {"hfac": "hexafluoroacetylacetonate, C5HO2F6"}, "face": "Rh(111)", "about": "Part of a network of reactions for the thermal atomic layer deposition of Rh on itself. The slab was cut from the crystal at rev-vdW-DF2's lattice (a = 3.811 Å), and is 6.6 Å thick, with its lowest 50% of atoms held. In rev-vdW-DF2's tests of this slab with Cl, CO and an adatom, a finer k-mesh than the energies' moved an energy of adsorption by up to 0.01 eV (0.6%), a wider cell (where the site was the same) by 0.04 eV (2.1%), and more held layers by 0.06 eV (3.0%), where the percentages are of those energies' mean size. The clean slab has no moment in rev-vdW-DF2, but r²SCAN+rVV10 has a magnetic state that is 3 meV an atom lower, which isn't used.", "method": "Plane-wave PAW DFT in our DFT code. rev-vdW-DF2 made the structures and vibrations, from starts that learned potentials proposed, and r²SCAN+rVV10, optB88-vdW and RPBE are single points on those structures. optB88-vdW is close kin to rev-vdW-DF2, so their agreement shows little. RPBE has no dispersion, so it binds large fragments too weakly, to the slab and to each other. A star marks what is adsorbed. Energies are electronic, with no zero-point energy unless they say so. PET-MAD ran with D3 dispersion. The slab is Rh100, with its lowest 50 atoms held, in a cell of 1.57 nm² by 25 Å, with a dipole correction. Its k-mesh is 2×2 shifted for structures and 3×3 for energies, which are extrapolated from a Gaussian smearing of 0.2 eV. Each energy had a search for lower electronic states. rev-vdW-DF2's also tested for a magnet, and the other methods have spin only where it found one. In a bond or a structure the slab's atoms are marked (s) and the layer's (l), and z is from the slab's highest atom under the layer alone. Atoms count as bonded within 1.22 times the sum of their covalent radii plus 0.1 Å, and hollows of different stacking aren't told apart. Wavenumbers are with the slab held still, so by the reduced mass the stretch of a bond to one of its atoms is too low, by up to about half where that atom is much the lighter. The layer is held still too, so the stretch of a heavy atom's bond to one of its light atoms can be several times too low. The layer's copies are spectators, and whatever the equation names is added to them. Every structure has that same count, which stay whole on the slab but are arranged anew, and its energy is taken against the layer alone, as its own search arranged it, which needn't be the lowest way. What is added can squeeze the spectators into the rest of a small cell, which can cost more than on a wide face at this coverage. Only a metal atom that is added, bare or in a complex, may bond to spectators, and not if one of its ligands is their like. Any other bond to one counts as another species, and so as another step. Whether such a layer would form, or last at a process's temperature, isn't tested here.", "the_layer_alone_in_rev-vdW-DF2": {"copies_by_their_bonds": {"I to 3 Rh": 4}}, "known_errors": ["Against 9 binding energies of H, O and small molecules on Ru, Rh and Ir, derived from measurements, the mean absolute error was 0.33 eV (29% of the mean size) in rev-vdW-DF2, 0.49 (43%) in r²SCAN+rVV10, 0.33 (29%) in optB88-vdW and 0.29 (25%) in RPBE. In rev-vdW-DF2, all of them were too strong. RPBE's error is mostly that of NH₃ and two alkanes, which it binds too weakly or not at all. In rev-vdW-DF2, 7 differences between them of over 0.2 eV (0.61 on average) were 25% off, and 100% had the right sign. So rev-vdW-DF2 missed our pass mark (0.2 eV and 25%, with differences under 50% off and 85% right in sign). Trends between faces are barely tested. No measured case had a halogen, a precursor or a large ligand, or was on Mo or a compound.", "In all 26 whole reactions that were checked against tabulated enthalpies (of metal halides, carbonyls and RuO₄), all four methods put the way from the gaseous precursor to the film too far uphill, by a mean 1.6 to 1.9 eV a molecule (47% to 57% of the mean size). Their spread doesn't show this error, and how it's shared among the steps is unknown.", "That check is of clean faces. Among spectators only two values were checked, water's binding among O on Ru and CO's barrier to burning among O on Rh (with 0.44 of a layer, against the measured 0.5), and the mean absolute error was 0.18 eV (20% of the mean size) in rev-vdW-DF2, 0.33 (37%) in r²SCAN+rVV10, 0.18 (21%) in optB88-vdW and 0.27 (30%) in RPBE. These are too few for a pass.", "A lower arrangement may exist. A fragment that is no step's reactant has seldom had such a start.", "Of 161 random states and tops on covered faces, a search twice as long from another seed found one lower by over 0.1 eV for 29 (18%), by 1.12 eV at most, and only a higher one for 25. It found one for 1 of the 2 that had none.", "In 14 random cases with no spin in the narrower cells, VASP's r²SCAN+rVV10 gave the saddles' heights over their two ends within 0.008 eV of this program's on average (1.0% of their mean size), and 0.04 eV at worst."], "search": "The learned potential PET-MAD relaxed 56 starts, and then 32 changes to the lowest. The starts brought the free molecule down onto the layer or into a hole in it, or took its poses from the clean face, so a lower form may lie behind a barrier. Another learned potential relaxed the lowest again. DFT relaxed 4 of the proposed structures.", "reaction": "Rh(hfac)(CO)2(g) → Rh(hfac)(CO)2*", "its_energy_eV": {"covered": {"rev-vdW-DF2": -3.28, "r²SCAN+rVV10": -4.12, "optB88-vdW": -3.36, "RPBE": 0.11, "range": "4.23 eV, 156% of their mean size (0.84 eV without RPBE)", "signs": "differ, but only by RPBE's"}, "clean": {"rev-vdW-DF2": -3.38, "r²SCAN+rVV10": -4.25, "optB88-vdW": -3.41, "RPBE": -0.41}}, "rise_from_the_clean_face_eV": {"rev-vdW-DF2": 0.1, "r²SCAN+rVV10": 0.13, "optB88-vdW": 0.05, "RPBE": 0.52, "range": "0.47 eV, 235% of their mean size (0.08 eV without RPBE)", "signs": "agree"}, "entrance": "PET-MAD pressed the molecule through the layer onto the slab and lifted it off in several ways, and DFT relaxed only the highest point of the lowest one or two, with the height of its centre held and springs that keep its bonds from stretching far, which can raise it. A point whose layer then moved by over 0.8 Å is passed over, so the easiest way in may be lower. It lay 3.3 Å from the slab, and at -0.77 eV against the free molecule in rev-vdW-DF2. So no clear barrier over the gas was seen, but the potential may hide one further in.", "in_rev-vdW-DF2": {"bonded": "Rh to 3 Rh; C to 1 Rh (×5); O to 1 Rh", "bonded_on_the_clean_face": "Rh to 3 Rh; C to 1 Rh (×5); O to 1 Rh", "bonds_to_the_slab_Å": {"Rh1–Rh(s)": [2.5, 2.67, 2.69], "C2–Rh(s)": [1.98], "C4–Rh(s)": [1.98], "O6–Rh(s)": [2.33], "C7–Rh(s)": [2.17], "C8–Rh(s)": [2.22], "C10–Rh(s)": [2.16]}, "own_bonds_Å": {"Rh1–C2": 2.01, "C2–O3": 1.18, "Rh1–C4": 2.01, "C4–O5": 1.18, "Rh1–O6": 2.14, "O6–C7": 1.35, "C7–C8": 1.45, "C8–C10": 1.48, "Rh1–O11": 2.11, "C10–O11": 1.35, "C10–C12": 1.54, "C12–F13": 1.35, "C12–F14": 1.36, "C12–F15": 1.36, "C7–C16": 1.54, "C16–F17": 1.36, "C16–F18": 1.35, "C16–F19": 1.35}, "bader_charge_e": -1.11, "bader_charges_e": {"Rh1": 0.64, "C2": 0.83, "O3": -1.1, "C4": 0.84, "O5": -1.09, "O6": -1.01, "C7": 0.57, "C8": -0.09, "C10": 0.58, "O11": -1.01, "C12": 1.73, "F13": -0.64, "F14": -0.62, "F15": -0.65, "C16": 1.74, "F17": -0.65, "F18": -0.65, "F19": -0.61}, "work_function_eV": {"the_layer_alone": 4.67, "with_it": 5.22}, "wavenumbers_cm-1": "41 46 61 64 69 79 83 93 94 118 143 150 166 182 211 214 219 229 243 278 301 336 367 395 398 402 408 449 464 475 483 490 503 510 552 568 619 628 658 720 765 791 890 971 1014 1051 1059 1083 1094 1155 1195 1203 1262 1385 1793 1809 3061", "to_the_nearest_spectators_Å": ["F18–I(l) 3.15", "F17–I(l) 3.32", "O3–I(l) 3.58"], "structure_Å": "Rh1 0.00 0.00 2.05; C2 -0.60 -1.91 2.09; O3 -0.88 -2.65 2.97; C4 -1.89 0.68 2.13; O5 -2.58 0.94 3.05; O6 1.99 -0.78 2.16; C7 3.04 0.06 2.25; C8 3.01 1.50 2.15; H9 3.92 1.98 2.54; C10 1.86 2.42 2.16; O11 0.58 2.01 2.29; C12 2.08 3.63 3.09; F13 1.15 4.60 2.91; F14 2.00 3.23 4.39; F15 3.31 4.21 2.94; C16 4.05 -0.53 3.25; F17 4.60 -1.70 2.82; F18 5.07 0.31 3.55; F19 3.41 -0.80 4.41; Rh(s) -0.46 -1.80 0.12; Rh(s) -1.82 0.62 0.16; Rh(s) 0.89 0.58 -0.21; Rh(s) 2.24 -1.72 0.05; Rh(s) 3.59 0.59 0.22; Rh(s) 2.22 2.91 0.08; I(l) 7.66 1.44 2.14; I(l) 4.99 -4.92 2.14; I(l) 0.85 -5.68 2.17"}, "run_times": ["a search for a fragment's layers with the learned potential PET-MAD (120 atoms): 3,803 s on 16 vCPUs (Intel Xeon).", "anneals by molecular dynamics, and relaxations with a learned potential, and not DFT (104 atoms): 115 s on one shared H100.", "relaxations with a learned potential, and not DFT, 2 runs (104 to 123 atoms): 1 to 2 s each on one shared H100.", "rev-vdW-DF2 relaxation of a slab in our DFT code, 8 runs (104 to 123 atoms): 93 to 685 s each on 16 vCPUs (AMD EPYC, Intel Xeon).", "rev-vdW-DF2 single point on a slab in our DFT code, with a search for lower electronic states, 5 runs (104 to 123 atoms): 63 to 2,181 s each on 16 vCPUs (AMD EPYC, Intel Xeon).", "a search for a fragment's poses with the learned potential PET-MAD (119 atoms): 3,265 s on 16 vCPUs (Intel Xeon).", "a search for a fragment's poses among spectators with the learned potential PET-MAD (123 atoms): 2,879 s on 16 vCPUs (Intel Xeon).", "r²SCAN+rVV10 single point on a slab in our DFT code, with a search for lower electronic states, 3 runs (104 to 123 atoms): 342 to 479 s each on 16 vCPUs (AMD EPYC).", "optB88-vdW single point on a slab in our DFT code, with a search for lower electronic states, 3 runs (104 to 123 atoms): 103 to 347 s each on 16 vCPUs (AMD EPYC, Intel Xeon).", "RPBE single point on a slab in our DFT code, with a search for lower electronic states, 3 runs (104 to 123 atoms): 90 to 195 s each on 16 vCPUs (AMD EPYC, Intel Xeon).", "rev-vdW-DF2 force constants of an adsorbate by finite differences in our DFT code, 4 runs (123 atoms): 1,182 to 3,941 s each on 16 vCPUs (AMD EPYC, Intel Xeon).", "rev-vdW-DF2 relaxation with a molecule's height held in our DFT code, with the learned potential PET-MAD choosing the steps (123 atoms): 432 s on 16 vCPUs (AMD EPYC)."]}